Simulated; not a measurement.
{"formula": "Pd4Au5Zn2", "space_group": "P2/m", "property": "Bader charges", "method": {"name": "r²SCAN, with Bader's analysis of the density", "program": "our DFT code", "known_error": "In our tests on over 100 crystals, our DFT code's and VASP's mean charges of an element differed by 0.01 e in the median, and by about 0.3 e at most, in perchlorates, where our DFT code's match a calculation with all the electrons."}, "notes": ["Sites are numbered by element in the order of the structure's list, and are given only where an element's atoms differ by 0.05 e or more.", "A Bader charge is not an oxidation state: in a salt it's usually smaller, and in an alloy it also counts how the atoms share the space.", "Our own script averages the atoms' charges, and gives any maximum of the density on a bond between two like atoms of a non-metal or metalloid to those atoms.", "Electrons between the atoms, as in an electride, count as an atom's unless the density has a maximum there.", "The values leave out spin–orbit coupling."], "structure": {"cell": {"a": 7.018, "b": 2.86, "c": 8.816, "beta": 94.4}, "sites": [["Pd", "2m", 0.2663, 0, 0.5649], ["Pd", "2m", 0.3149, 0, 0.1271], ["Au", "1b", 0, 0.5, 0], ["Au", "2n", 0.0471, 0.5, 0.3229], ["Au", "2n", 0.3319, 0.5, 0.8482], ["Zn", "2n", 0.4234, 0.5, 0.3609]], "relaxed_in": "r²SCAN", "starting_structure": "a calculated one from the Alexandria database"}, "values": {"mean_charges_e": {"Pd": -0.11, "Au": -0.12, "Zn": 0.52}, "charges_of_unlike_sites_e": {"Pd1": -0.16, "Pd2": -0.05, "Au1": -0.07, "Au2": -0.13, "Au3": -0.14}, "mean_basin_volumes_Å3": {"Pd": 15.7, "Au": 18.4, "Zn": 10.8}}, "ground_state": {"method": "r²SCAN", "program": "our DFT code", "energy_above_hull_meV_per_atom": 57, "magnetic_order": "none"}, "run_times": {"this_property": ["Our DFT code, r²SCAN single point with Bader charges (11 atoms, 504 k-points): 12 s on 16 vCPUs (AMD EPYC)."]}}